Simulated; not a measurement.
{"formula": "Ag5AsSe4", "space_group": "P1", "property": "surface energy and band edges", "of": {"face": "(0 1 1)", "terminations": ["Ag, with AgSe at 0.37 Å beneath it as cut", "Se, with Ag at 0.27 Å beneath it as cut"]}, "method": {"name": "r²SCAN+rVV10 on a slab", "program": "dft"}, "notes": ["The cut breaks 13.1 Ag–Se (2.56 to 3.07 Å) bonds per nm², besides 6.5 Ag–Ag (3.00 to 3.27 Å) contacts, for the two new faces together.", "The slab's two sides differ, so its energy and stress are their means, and any pair of numbers is in the order of the terminations.", "The slab is bare and stoichiometric. A learned potential (PET-OMat) chose its cut.", "The remaining notes are on the crystal's structure and ground state.", "r²SCAN+rVV10 puts Cu's and Ag's filled d levels too high, so such a compound's gap is typically 0.6 to 1.1 eV too narrow, and can close."], "caution": "Some of these results are doubtful; see the notes after them.", "structure": {"cell": {"a": 4.361, "b": 6.647, "c": 7.8, "alpha": 94.12, "beta": 91.54, "gamma": 80.26}, "sites": [["Ag", "1a", 0, 0, 0], ["Ag", "1a", -0.3231, 0.2963, 0.6479], ["Ag", "1a", 0.2505, 0.983, 0.6653], ["Ag", "1a", 1.1072, 0.5625, 0.8159], ["Ag", "1a", 0.4352, -0.0041, 0.2994], ["As", "1a", 0.1121, 0.5599, 0.3138], ["Se", "1a", -0.0777, 0.2426, 0.3501], ["Se", "1a", 0.4154, 0.2237, 0.9179], ["Se", "1a", 0.8449, 0.7511, 0.5593], ["Se", "1a", 0.7465, 0.7, 0.0988]], "relaxed_in": "r²SCAN+rVV10", "starting_structure": "a calculated one from the Alexandria database", "slab": {"atoms": 50, "thickness_A": 24.2, "surface_cell": {"a": 4.36, "b": 10.61, "gamma": 97.2}}}, "values": {"mean_surface_energy_J_per_m2": null, "ionisation_energy_eV": null, "electron_affinity_eV": null}, "ground_state": {"method": "r²SCAN+rVV10", "program": "dft", "energy_above_hull_meV_per_atom": 28, "magnetic_order": "none"}, "notes_on_the_results": {"notes": ["As cut, the slab has an electric field inside, from a polar cut or from charge that passes between its sides, and it wasn't relaxed. Another termination of this face needn't have one. Such a field tilts a slab's levels, and makes its energy depend on its thickness. So its figures are unreliable, and none is given as a value.", "The remaining notes are on the crystal's structure and ground state.", "The crystal's relaxation moved far from the starting structure."], "on_the_method": {"known_error": "None applies, since it gives no value."}}, "run_times": {"this_property": ["The learned potential PET-OMat, first guess at the structure, which DFT may not use (10 atoms): 12 s on 4 vCPUs (AMD EPYC).", "The learned potential PET-OMat, screening and relaxations of candidate slabs, 5 runs (at most 128 atoms): from 97 s (1 face) to 4.8 min (14 faces) on 16 vCPUs, summing to 12 min.", "r²SCAN+rVV10 single point, 35 runs: from 15 s (20 atoms, 36 k-points) to 23 min (100 atoms, 35 k-points, cell with vacuum) on 16 vCPUs, summing to 2.1 h.", "r²SCAN+rVV10 single point, 4 runs (10 atoms): from 27 s (72 k-points) to 34 s (60 k-points) on 4 vCPUs (Intel Xeon), summing to 2.0 min.", "r²SCAN+rVV10 relaxation in a fixed cell, 5 runs (cell with vacuum): from 52 s (30 atoms, 8 k-points, 8 steps) to 7.7 min (60 atoms, 9 k-points, 12 steps) on 16 vCPUs, summing to 15 min.", "r²SCAN+rVV10 single point with band energies, 2 runs (cell with vacuum): 3.0 min (40 atoms, 21 k-points, bands at 26 k-points) and 12 min (60 atoms, 49 k-points, bands at 20 k-points) on 16 vCPUs (Intel Xeon).", "r²SCAN+rVV10 single point with band energies, 2 runs (10 atoms, bands at 1 k-point): 23 s (40 k-points) and 34 s (72 k-points) on 4 vCPUs (Intel Xeon).", "HSE06 single point with band energies (10 atoms, 72 k-points, bands at 4 k-points): 1.7 min on 16 vCPUs (Intel Xeon).", "HSE06 single point (30 atoms, 8 k-points, cell with vacuum): 3.6 min on 16 vCPUs (Intel Xeon).", "Together these used 47 vCPU-hours.", "These runs were for 9 cuts of its faces together."]}}